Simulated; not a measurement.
{"formula": "LaAu5", "space_group": "P6/mmm", "property": "relaxed structure and formation energy", "method": {"name": "r²SCAN", "program": "our DFT code", "known_error": "On alloys and other crystals with few anions or none in our tests, it missed measured formation enthalpies by 0.05 eV per atom and volumes by 1.5% on average. Its competing phases and elements may have used any of our builds. Put on one zero, their energies agreed within 0.13 meV per atom in nine of ten, but about one magnetic run in fifty ended in another state."}, "notes": ["A learned potential took the relaxation's first steps, and DFT finished it. No distortion of lower symmetry was looked for, except any that an order of spins or orbitals brings, so the crystal may be unstable against one.", "The values with spin–orbit coupling rest on a further run, with no atom moved. All the others leave it out. In our tests on six compounds, our DFT code and VASP differed by 0.01 eV per atom on average in the coupling's effect on the formation energy.", "The hull is built from a list of measured and predicted phases of these elements, in the same method. Most of those were relaxed by a learned potential and then loosely by DFT, which in a few left the potential's cell as it was.", "In our tests the cohesive energies of 22 transition metals missed by 0.4 eV per atom on average, and a compound carries its elements' errors in proportion.", "The states at the Fermi level are averaged over about 0.1 eV.", "A label such as Au1 counts that element's sites, in the structure's order.", "The formation energy is relative to double hcp La and fcc Au."], "caution": "Some of these results are doubtful; see the notes after them.", "structure": {"cell": {"a": 5.561, "c": 4.727}, "sites": [["La", "1a", 0, 0, 0], ["Au", "2c", "1/3", "2/3", 0], ["Au", "3g", 0.5, 0, 0.5]], "relaxed_in": "r²SCAN", "before_relaxation": {"source": "a calculated one from the Open Quantum Materials Database", "space_group": "P6/mmm", "cell": {"a": 5.56, "c": 4.701}, "sites": [["La", "1a", 0, 0, 0], ["Au", "2c", "1/3", "2/3", 0], ["Au", "3g", 0.5, 0, 0.5]]}}, "values": {"formation_energy_eV_per_atom": -0.493, "energy_above_hull_meV_per_atom": 66, "cohesive_energy_eV_per_atom": 4.0, "band_gap_eV": 0.0, "states_at_fermi_level_per_eV_per_atom": 0.42, "unenhanced_sommerfeld_coefficient_mJ_per_K2_per_mol_of_atoms": 0.98, "density_g_per_cm3": 14.74, "volume_Å3_per_atom": 21.1, "magnetic_order": "none", "formation_energy_with_spin_orbit_eV_per_atom": -0.511, "band_gap_with_spin_orbit_eV": 0.0, "states_at_fermi_level_with_spin_orbit_per_eV_per_atom": 0.4, "dimensions_of_bonding": 3, "is_polar": false, "nearest_neighbours_Å": {"Au–Au": 2.78, "La–Au": 3.21}, "neighbours": {"La": "18 Au (6 at 3.21 and 12 at 3.65 Å)", "Au1": "9 Au (6 at 2.86 and 3 at 3.21 Å) and 3 La at 3.21 Å", "Au2": "8 Au (4 at 2.78 and 4 at 2.86 Å) and 4 La at 3.65 Å [icosahedron]"}, "lowest_mixture_of_other_formulas": [{"formula": "LaAu6", "space_group": "C2/c", "share_of_atoms": 0.672, "formation_energy_eV_per_atom": -0.484, "structure_is_by_analogy": true}, {"formula": "La14Au51", "space_group": "P-6", "share_of_atoms": 0.328, "formation_energy_eV_per_atom": -0.712, "structure_is_from": "the Materials Project"}], "energy_above_that_mixture_meV_per_atom": 66}, "notes_on_the_results": {"notes": ["Another structure of this formula, one from OQMD in space group F-43m, lies 40 meV per atom below the crystal. That structure has a formation energy of −0.533 eV per atom and 20.4 Å³ per atom, and is listed with 6 atoms in its primitive cell. On its own mesh of k-points, that structure's gap is zero in r²SCAN.", "The relaxed crystal is itself among the listed phases, one built by analogy with a form of LaCu₅.", "No lower state came from starting with parallel or opposed spins."]}, "run_times": {"relaxation_and_ground_state": ["The learned potential PET-MAD, first guess at the structure, which DFT may not use (6 atoms): 11 s on 4 vCPUs (AMD EPYC).", "Our DFT code, r²SCAN single point, 8 runs: from 6 s (6 atoms, 392 k-points, light settings) to 41 s (12 atoms, 196 k-points, spin-polarised, light settings) on 4 vCPUs (Intel Xeon), summing to 2.1 min.", "Our DFT code, r²SCAN single point, 2 runs (12 atoms, 192 k-points, spin-polarised, light settings): 22 to 23 s each on 16 vCPUs (Intel Xeon).", "Our DFT code, r²SCAN relaxation (6 atoms, 392 k-points, 4 steps): 21 s on 4 vCPUs (Intel Xeon).", "Our DFT code, r²SCAN single point with band energies (6 atoms, 441 k-points, bands at 152 k-points): 26 s on 4 vCPUs (Intel Xeon).", "Our DFT code, r²SCAN single point with density of states (6 atoms, 162 k-points, 1,296-point k-mesh for the density of states): 26 s on 4 vCPUs (Intel Xeon).", "Our DFT code, r²SCAN+SOC single point with density of states (6 atoms, 162 k-points, 1,296-point k-mesh for the density of states): 18 s on 16 vCPUs (Intel Xeon).", "Together these used 31 vCPU-minutes."]}}